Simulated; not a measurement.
{"formula": "MgTiSiO5", "space_group": "Cc", "property": "spin–orbit splittings at the band edges", "method": {"name": "r²SCAN with spin–orbit coupling", "program": "dft", "known_error": "In our tests on 11 semiconductors with no atom heavier than tellurium, r²SCAN's split-off energies were typically 5% under the measured ones (in Carrier and Wei, arXiv:cond-mat/0403409), while its gaps are usually too narrow, and its spin splittings have had only one test against measurement (Sakano et al., arXiv:1205.3005)."}, "notes": ["The bands, and so the gap, were made self-consistent with spin–orbit coupling, with no atom moved.", "Coordinates of k are in the reciprocal axes of the conventional cell.", "The remaining notes are on the crystal's structure and ground state.", "In a wide-gap oxide of Ti, V, Nb, Ta, Mo or W, the gap in r²SCAN is typically 0 to 15% below the measured edge of absorption, by our tests."], "caution": "The crystal's structure or ground state is in some doubt; see the notes after the results.", "structure": {"cell": {"a": 6.817, "b": 8.139, "c": 7.076, "beta": 115.12}, "sites": [["Mg", "4a", 0, 0.1771, 0], ["Ti", "4a", 0.0669, 0.5108, 0.3017], ["Si", "4a", 0.0835, 0.1583, 0.5641], ["O", "4a", 0.0647, 0.415, 0.0656], ["O", "4a", 0.1727, 0.2883, 0.4446], ["O", "4a", 0.2487, 0.0078, 0.681], ["O", "4a", 0.3795, 0.447, 0.901], ["O", "4a", 0.5221, 0.2451, 0.2336]], "relaxed_in": "r²SCAN", "starting_structure": "a calculated one from the Materials Project"}, "values": {"r²SCAN_gap_without_the_coupling_eV": 3.45, "r²SCAN_gap_with_the_coupling_eV": 3.45, "valence_top_at": "near k = (0.3, 0.01, −0.02)", "conduction_bottom_at": "Γ", "valence_spin_splitting_meV": 1, "conduction_spin_splitting_meV": 0, "conduction_spin_splitting_coefficient_α_eV_Å": "under 0.05"}, "ground_state": {"method": "r²SCAN", "program": "dft", "energy_above_hull_meV_per_atom": 62, "magnetic_order": "none"}, "notes_on_the_results": {"notes": ["Without the coupling, neither edge is a threefold level that lies clear of the other bands, so no split-off energy is given.", "Spins at the valence edge: the band's two branches lie within 1 meV of each other. The edge is a valley away from the k-points at which time reversal makes them meet, so it has no linear coefficient.", "Spins at the conduction edge: the band's two branches lie within 1 meV of each other. Near Γ they have no splitting that is linear in k, or one with a coefficient under 0.05 eV Å. The fit gives about 0.010, which is too small to be resolved here.", "The remaining notes are on the crystal's structure and ground state.", "The crystal's relaxation moved far from the starting structure."]}, "run_times": {"this_property": ["r²SCAN+SOC single point with band energies (16 atoms, 63 k-points, with a search for the band edges over many further k-points): 26 s on 16 vCPUs (AMD EPYC)."]}}